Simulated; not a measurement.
{"formula": "Sc3RhIn2Al3", "space_group": "P-62m", "property": "relaxed structure and formation energy", "method": {"name": "r²SCAN", "program": "dft", "known_error": "On alloys and other crystals with few anions or none in our tests, it missed measured formation enthalpies by 0.05 eV per atom and volumes by 1.5% on average. Its competing phases and elements may have used any of our builds. Put on one zero, their energies agreed within 0.13 meV per atom in nine of ten, but about one magnetic run in fifty ended in another state."}, "notes": ["A learned potential took the relaxation's first steps, and DFT finished it. No distortion of lower symmetry was looked for, except any that an order of spins or orbitals brings, so the crystal may be unstable against one.", "The hull is built from a list of measured and predicted phases of these elements, in the same method. Most of those were relaxed by a learned potential and then loosely by DFT, which in a few left the potential's cell as it was.", "In our tests the cohesive energies of 22 transition metals missed by 0.4 eV per atom on average, and a compound carries its elements' errors in proportion.", "The states at the Fermi level are averaged over about 0.1 eV.", "Our list of phases has no other structure of this formula, so none was compared."], "structure": {"cell": {"a": 6.914, "c": 4.22}, "sites": [["Sc", "3f", 0.3992, 0, 0], ["Rh", "1a", 0, 0, 0], ["In", "2d", "1/3", "2/3", 0.5], ["Al", "3g", 0.7738, 0, 0.5]], "relaxed_in": "r²SCAN", "before_relaxation": {"source": "a calculated one from the Alexandria database", "space_group": "P-62m", "cell": {"a": 6.944, "c": 4.235}, "sites": [["Sc", "3f", 0.3999, 0, 0], ["Rh", "1a", 0, 0, 0], ["In", "2d", "1/3", "2/3", 0.5], ["Al", "3g", 0.7735, 0, 0.5]]}}, "values": {"formation_energy_eV_per_atom": -0.681, "energy_above_hull_meV_per_atom": 37, "cohesive_energy_eV_per_atom": 4.36, "band_gap_eV": 0.0, "states_at_fermi_level_per_eV_per_atom": 0.29, "unenhanced_sommerfeld_coefficient_mJ_per_K2_per_mol_of_atoms": 0.68, "density_g_per_cm3": 5.21, "volume_Å3_per_atom": 19.41, "magnetic_order": "none", "dimensions_of_bonding": 3, "is_polar": false, "nearest_neighbours_Å": {"Rh–Al": 2.63, "In–Al": 2.75, "Sc–Rh": 2.76}, "neighbours": {"Sc": "1 Rh at 2.76 Å, 4 In at 2.99 Å, 6 Al (4 at 3.19 and 2 at 3.34 Å) and 4 Sc at 3.66 Å", "Rh": "6 Al at 2.63 Å and 3 Sc at 2.76 Å", "In": "3 Al at 2.75 Å and 6 Sc at 2.99 Å", "Al": "2 Rh at 2.63 Å, 2 Al at 2.71 Å, 2 In at 2.75 Å and 6 Sc (4 at 3.19 and 2 at 3.34 Å)"}, "shortest_distances_of_other_pairs_Å": {"In–In": 3.99}, "lowest_mixture_of_other_formulas": [{"formula": "ScIn", "space_group": "P4/mmm", "share_of_atoms": 0.444, "formation_energy_eV_per_atom": -0.556, "structure_is_from": "the Materials Project"}, {"formula": "Sc2Rh3Al9", "space_group": "C2/c", "share_of_atoms": 0.389, "formation_energy_eV_per_atom": -0.859, "structure_is_from": "Alexandria"}, {"formula": "Sc2RhAl3", "space_group": "P6_3/mmc", "share_of_atoms": 0.167, "formation_energy_eV_per_atom": -0.818, "structure_is_from": "OQMD"}], "energy_above_that_mixture_meV_per_atom": 37}, "notes_on_the_results": {"notes": ["The formation energy is relative to hcp Sc (ferromagnetic in r²SCAN, unlike the real metal; the moments lower that metal by about 40 meV per Sc atom), fcc Rh, tetragonal In and fcc Al.", "No lower state came from starting with parallel spins."]}, "run_times": {"relaxation_and_ground_state": ["The learned potential PET-MAD, first guess at the structure, which DFT may not use (9 atoms): 16 s on 4 vCPUs (AMD EPYC).", "r²SCAN single point, 5 runs (9 atoms): from 10 s (225 k-points, light settings) to 21 s (588 k-points) on 4 vCPUs (AMD EPYC), summing to 76 s.", "r²SCAN relaxation (9 atoms, 243 k-points, 5 steps): 16 s on 4 vCPUs (AMD EPYC).", "r²SCAN relaxation (9 atoms, 588 k-points, 4 steps): 8 s on 16 vCPUs (AMD EPYC).", "r²SCAN single point with band energies (9 atoms, 360 k-points, bands at 134 k-points): 8 s on 16 vCPUs (AMD EPYC).", "Together these used 11 vCPU-minutes."]}}